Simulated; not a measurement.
{"formula": "Bi3In5S12", "space_group": "C2/m", "property": "self-trapping of a carrier as a small polaron", "of": {"carrier": "electron"}, "method": {"name": "r²SCAN supercell at one k-point, searched from several distortions in PBEsol, with the carrier's self-interaction avoided by taking its energy from an orbital of the distorted, neutral cell and its forces from a run with a twentieth of it, and corrected for the cell's size", "program": "VASP 6.6.1, with our DFT code for the permittivities, and pydefect 0.10.1 for the correction", "known_error": "In 34 cases in oxides and halides, of which only three were free holes, it agreed with measurement on whether a carrier traps itself."}, "notes": ["The values leave out spin–orbit coupling.", "The remaining notes are on the crystal's structure and ground state.", "With spin–orbit coupling a gap in r²SCAN is usually too narrow, so it needn't be nearer the real one than the gap without."], "caution": "Some of these results are doubtful; see the notes after them.", "values": {"trapping_energy_eV": null}, "structure": {"cell": {"a": 33.42, "b": 3.893, "c": 14.465, "beta": 90.37}, "sites": [["Bi", "4i", 0.1344, 0, 0.4855], ["Bi", "4i", 0.3228, 0, 0.7698], ["Bi", "4i", 0.447, 0, 0.2903], ["In", "2a", 0, 0, 0], ["In", "2c", 0, 0, 0.5], ["In", "4i", 0.0699, 0, 0.22], ["In", "4i", 0.2179, 0, 0.9161], ["In", "4i", 0.3264, 0, 0.2799], ["In", "4i", 0.4022, 0, 0.0058], ["S", "4i", 0.0057, 0, 0.3186], ["S", "4i", 0.0621, 0, 0.9013], ["S", "4i", 0.1144, 0, 0.6816], ["S", "4i", 0.1251, 0, 0.1028], ["S", "4i", 0.1931, 0, 0.3483], ["S", "4i", 0.2217, 0, 0.7372], ["S", "4i", 0.2277, 0, 0.0902], ["S", "4i", 0.3185, 0, 0.459], ["S", "4i", 0.3376, 0, 0.1016], ["S", "4i", 0.397, 0, 0.6897], ["S", "4i", 0.4473, 0, 0.473], ["S", "4i", 0.4661, 0, 0.8947]], "relaxed_in": "r²SCAN", "starting_structure": "a calculated one from the Materials Project"}, "ground_state": {"method": "r²SCAN", "program": "our DFT code", "energy_above_hull_meV_per_atom": 10, "magnetic_order": "none"}, "notes_on_the_results": {"notes": ["The supercell has 120 atoms, and its images lie 11.7 Å apart. In that cell, at one mean-value k-point, away from Γ, VASP relaxed seven starting distortions with PBEsol, and then with r²SCAN the lowest that stayed localised and the likeliest that didn't. In r²SCAN, at that k-point, the undistorted cell's lowest empty orbital is 51% on In, 43% on S and 6% on Bi, counting only what lies within spheres about the atoms, which would miss much of it if it is s-like. The electron's level is the energy of the lowest empty orbital of the distorted, neutral cell.", "The numbers below aren't settled, and the electron may not be trapped at all, since it is spread over many atoms, and bound only by the correction for the cell's size.", "A localised electron gains only 0.04 eV over a free one at the conduction-band bottom, which is too little to tell whether it traps itself. Its level lies 0.28 eV below that edge, and the distortion costs 0.24 eV of that. But little of this electron lies on any one atom. Beside defects, such electrons came out up to 1 eV deeper than in HSE06, so it may really be free. In this small cell the electron is on the verge of spreading out, so these numbers are for the lowest-energy structure in which it stayed localised. The true polaron may be a little wider, with a slightly different energy, and its level's depth is less certain than usual.", "16% of its orbital is on one In, with 12% in all on two S nearby. The In's 6 bonds to S, of 2.53 to 2.72 Å, lengthen by between 0.02 and 0.08 Å.", "These energies already include pydefect's correction for the cell's small size, mostly for the ions' polarisation beyond it. It lowers the electron's energy by 0.11 eV and deepens its level by 0.21 eV, but those parts depend on the supercell, and only the totals belong to the crystal. The correction uses a high-frequency permittivity of 8.2 to 9.4 by axis, and a static permittivity of 28 to 63 by axis.", "Starting from a distortion around Bi didn't leave the electron there in PBEsol. A lower state may have been missed, since the starting structures covered two of the ten sites of In and two of the six sites of Bi.", "Hopping barrier: not settled, since at a hop's midpoint the carrier spreads too far for this cell to show whether it is still bound.", "The remaining notes are on the crystal's structure and ground state.", "The crystal's relaxation began in space group P1 with 40 atoms in the primitive cell, and ended within 0.03 Å of the higher symmetry of space group C2/m.", "The ground state's band edges weren't searched for again with spin–orbit coupling, so its gap with that may be too wide.", "Spin–orbit coupling narrows the gap in r²SCAN little, if at all. In our tests on such compounds of Pb, Bi or Po, that gap was typically 20 to 30% narrower than HSE06's, which may itself be too wide."]}, "run_times": {"this_property": ["Our DFT code, r²SCAN single point, 2 runs (40 atoms): 12 s (10 k-points) and 76 s (48 k-points) on 16 vCPUs (Intel Xeon).", "Our DFT code, r²SCAN DFPT Γ-point phonons, permittivity and Born charges with their ground state (40 atoms, 20 k-points, further k-points of its own for the field's response): 21 min on 16 vCPUs (Intel Xeon).", "Our DFT code, r²SCAN DFPT Γ-point phonons with their ground state (40 atoms, 64 k-points): 74 min on 16 vCPUs (Intel Xeon).", "pydefect, finite-size charge corrections, 5 runs: 5 to 12 s each on 4 vCPUs (AMD EPYC), summing to 40 s."]}}